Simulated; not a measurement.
{"material": "Fd-3m LaRh₂(111) on Pm-3m NiAl(111)", "family": "joints between two conductors", "design": {"substrate": "NiAl", "film": "LaRh2", "fit": 1}, "method": "One abrupt interface between two stoichiometric slabs in vacuum, at 0 K, with the film strained to the substrate. Indices are on the axes of each space group's standard setting. Each crystal was relaxed beforehand in r²SCAN+rVV10 in VASP. The learned potential PET-MAD ranked its faces and endings, and with D3 chose the arrangement, and but for magnetic metals and some other magnets set the film's thinning and inner displacements and each slab's far face, which DFT holds as they are. r²SCAN+rVV10 in our DFT code (PAW, 480 eV, dipole correction) relaxed up to 6 Å on each side of the interface, and the same atoms of each slab alone, for up to three pairs of endings. The values are those of the pair with the highest work of separation less the cost of its two cuts, which is the potential's less what the bare slabs gain in DFT.", "check_against_measurements": {"summary": "The works were compared with published values for 30 pairs. The 6 pairs of solid elements, whose values rest on estimated surface energies, were 0.27 J/m² off (root mean square), but the 24 of a metal on a carbide, nitride or boride, mostly measured as liquid drops and then raised by 28% (the median by which the solid metals' calculated surface energies exceed their liquids' measured surface tensions), were 1.3 J/m² too high on average, and their differences hardly beat predicting none (1.15 against 1.26 J/m²). The work functions of 41 faces, nearly all of elements, were 0.31 eV off, and 0.11 eV too low on average. Works between other compounds, and the distance, are unchecked. About a fifth of the library was added after this comparison: most of its magnets, ordered alloys and semimetals, every crystal of over 24 atoms, and those with Pr, Nd or a noble gas.", "properties": {"work of separation": {"bar": "missed, with an error in a change of 1.18 J/m², against a bar of 0.45 and 1.44 for predicting no change", "least_change_taken_as_resolved": "1.45 J/m²"}, "contact potential": {"bar": "missed, with an error in a change of 0.41 eV, against a bar of 0.30 and 0.82 for predicting no change", "least_change_taken_as_resolved": "0.45 eV"}}}, "warnings": ["Nothing tests how far the two crystals would react in time, or whether this interface could be grown. Other faces, endings or oxygen contents can give very different values."], "caution": "Some of these results are doubtful; see the notes after them.", "substrate": {"formula": "NiAl", "space_group": "Pm-3m", "lattice_lengths_A": [2.857, 2.857, 2.857], "face": "(111)", "cells_in_the_ending": 1, "outer_planes_before_relaxing": "Al, Ni at 0.8 Å, Al at 1.6 Å, Ni at 2.5 Å", "on_the_relaxed_bare_face": "each element's outermost atom lies at a depth of 0.0 Å for Al and 0.8 Å for Ni", "bare_work_function_eV": 4.26}, "film": {"formula": "LaRh2", "space_group": "Fd-3m", "lattice_lengths_A": [7.628, 7.628, 7.628], "face": "(111)", "cells_in_the_ending": 1, "outer_planes_before_relaxing": "Rh, La at 0.6 Å, Rh₃ at 2.2 Å", "on_the_relaxed_bare_face": "each element's outermost atom lies at a depth of 0.0 Å for Rh and 0.3 Å for La", "note": "The lattice lengths are the unstrained crystal's, and the bare levels the strained film's.", "bare_work_function_eV": 3.06}, "fit": "4 cells of LaRh₂(111) on 7 of NiAl(111), with [01-1] along [2-31], in 99.0 Å² and 170 atoms; the film is strained by −0.9% and −0.9% in the plane and +0.9% along its normal", "values": {"work_of_separation_J_per_m2": 3.3, "shortest_distance_across_A": 2.3, "contact_potential_eV": -1.2}, "standard_errors": {}, "definitions": {"work_of_separation_J_per_m2": "The energy to part the interface into two relaxed slabs, with the film still strained.", "shortest_distance_across_A": "The shortest distance between an atom of the substrate and one of the film.", "contact_potential_eV": "The film's work function less the substrate's, on the bare faces that join."}, "search": ["the learned potential PET-MAD, with D3's dispersion, relaxed 64 placings of 4 pairs of endings, and has a work of separation of 3.52 J/m² for this one", "NiAl ends, before relaxing and in one cell of its face, in Al, Ni at 0.8 Å, Al at 1.6 Å, Ni at 2.5 Å", "LaRh₂ ends, before relaxing and in one cell of its face, in Rh, La at 0.6 Å, Rh₃ at 2.2 Å"], "other_endings": ["in the same DFT with NiAl ending in Ni, Al at 0.8 Å, Ni at 1.6 Å, Al at 2.5 Å, which ranks 0.33 J/m² behind: contact potential −1.36 eV and work of separation 2.99 J/m², with a bare work function of 4.42 eV for NiAl and Rh–Al nearest across (its joined cell's furthest atom, of Rh, moved 2.77 Å; less sure, for a rearranged joined cell)", "in the same DFT with LaRh₂ ending in La, Rh₃ at 1.7 Å, which ranks 0.70 J/m² behind: contact potential −2.07 eV and work of separation 2.60 J/m², with a bare work function of 2.19 eV for LaRh₂ and Rh–Al nearest across (its joined cell's furthest atom, of Al, moved 2.65 Å; less sure, for a rearranged joined cell and the start of a reaction or of mixing)"], "bonding": "shortest distance across 2.30 Å (Rh–Al, the film's atom first); contacts within 1.17 times their covalent radii and 0.7 Å of both atoms' shortest: Rh–Al 22.2 per nm² at 2.30–2.91 Å, Rh–Ni 8.1 per nm² at 2.42–3.04 Å, La–Ni 4.0 per nm² at 2.70–3.32 Å, La–Al 6.1 per nm² at 3.01–3.58 Å", "structure": {"cell_A": [[-2.02, 10.498, 0.0], [-8.082, -6.999, 0.0], [0.0, 0.0, 38.4]], "symbols": "Ni Al Ni Al Ni Al Ni Al Ni Al Ni Al Ni Al Ni Al Ni Al Ni Al Ni Al Ni Al Ni Al Ni Al Ni Al Ni Al Ni Al Ni Al Ni Al Ni Al Ni Al Ni Al Ni Al Ni Al Ni Al Ni Al Ni Al Ni Al Ni Al Ni Al Ni Al Ni Al Ni Al Ni Al Ni Al Ni Al Ni Al Ni Al Ni Al Ni Al Ni Al Ni Al Ni Al Ni Al Ni Al Ni Al Ni Al Ni Al Ni Al La Rh Rh Rh La Rh La Rh Rh Rh La Rh La Rh Rh Rh La Rh La Rh Rh Rh La Rh La Rh Rh Rh La Rh La Rh Rh Rh La Rh La Rh Rh Rh La Rh La Rh Rh Rh La Rh La Rh Rh Rh La Rh La Rh Rh Rh La Rh La Rh Rh Rh La Rh La Rh Rh Rh La Rh", "substrate_atoms": 98, "positions_from_the_learned_potential_A": [[-6.06, -1.17, 7.13], [-4.04, -2.33, 7.64], [-6.06, -3.5, 8.48], [-6.06, -1.17, 9.39], [-4.04, -2.33, 10.18], [-6.06, -3.5, 10.97], [-6.06, -1.17, 11.82], [-4.05, -2.33, 12.58], [-6.04, -3.49, 13.47], [-6.09, -1.17, 14.32], [-4.03, -2.3, 14.93], [-6.04, -3.48, 16.08], [-5.99, -1.11, 16.78], [-3.87, -2.34, 17.23], [-8.08, 2.33, 7.13], [-6.06, 1.17, 7.64], [-8.08, -0.0, 8.48], [-8.08, 2.33, 9.39], [-6.06, 1.16, 10.18], [-8.08, -0.0, 10.97], [-8.08, 2.33, 11.82], [-6.08, 1.16, 12.66], [-8.1, 0.0, 13.55], [-8.08, 2.34, 14.33], [-6.12, 1.13, 15.16], [-8.17, -0.05, 16.28], [-8.08, 2.43, 16.8], [-5.95, 1.2, 17.54], [-4.04, 2.33, 7.13], [-2.02, 1.17, 7.64], [-4.04, -0.0, 8.48], [-4.04, 2.33, 9.39], [-2.02, 1.16, 10.18], [-4.04, -0.0, 10.97], [-4.04, 2.33, 11.82], [-2.02, 1.17, 12.6], [-4.05, 0.0, 13.42], [-4.07, 2.33, 14.27], [-2.04, 1.17, 15.02], [-4.03, 0.04, 15.9], [-3.97, 2.34, 16.66], [-1.92, 1.27, 17.41], [-6.06, 5.83, 7.13], [-4.04, 4.67, 7.64], [-6.06, 3.5, 8.48], [-6.06, 5.83, 9.39], [-4.04, 4.66, 10.18], [-6.06, 3.5, 10.97], [-6.06, 5.83, 11.82], [-4.05, 4.66, 12.65], [-6.07, 3.5, 13.5], [-6.06, 5.83, 14.29], [-4.05, 4.64, 15.14], [-6.05, 3.52, 16.02], [-6.09, 5.8, 16.71], [-3.27, 3.05, 18.84], [-8.08, -4.67, 7.13], [-8.08, 4.67, 7.64], [-10.1, 3.5, 8.48], [-8.08, -4.67, 9.39], [-8.08, 4.66, 10.18], [-0.0, -0.0, 10.97], [-8.08, -4.67, 11.82], [-8.07, 4.67, 12.64], [-10.08, 3.51, 13.44], [-8.07, -4.64, 14.23], [-8.06, 4.69, 15.1], [-10.06, 3.47, 15.91], [-7.99, -4.77, 16.52], [-7.83, 4.83, 18.36], [-2.02, 5.83, 7.13], [-8.08, -2.33, 7.64], [-2.02, 3.5, 8.48], [-2.02, 5.83, 9.39], [-8.08, -2.33, 10.18], [-2.02, 3.5, 10.97], [-2.02, 5.83, 11.82], [-8.08, -2.32, 12.68], [-2.03, 3.49, 13.43], [-2.01, 5.81, 14.28], [-8.05, -2.34, 15.22], [-1.98, 3.51, 15.93], [-2.17, 5.76, 16.63], [-6.7, -0.82, 19.08], [-2.02, -1.17, 7.13], [-2.02, 8.16, 7.64], [-4.04, 7.0, 8.48], [-2.02, -1.17, 9.39], [-2.02, 8.16, 10.18], [-4.04, 7.0, 10.97], [-2.02, -1.17, 11.82], [-2.0, 8.16, 12.64], [-4.05, 6.99, 13.41], [-2.0, -1.16, 14.23], [-2.02, 8.16, 15.09], [-4.05, 6.96, 15.85], [-2.02, -1.09, 16.61], [-2.29, 8.2, 17.57], [-3.55, 8.28, 31.27], [-7.05, 2.16, 29.8], [-9.1, 0.39, 29.81], [-9.61, 3.05, 29.8], [-3.54, 8.27, 28.06], [-8.59, 1.86, 27.66], [-1.52, 5.94, 27.02], [-2.03, 8.57, 25.38], [-4.05, 6.82, 25.39], [-7.58, 0.69, 25.38], [-1.52, 5.83, 23.74], [-3.54, 8.28, 23.19], [-8.64, 1.82, 22.79], [-3.08, -2.56, 21.08], [-0.99, -0.8, 21.0], [-2.53, 7.12, 20.99], [-8.33, 1.91, 19.68], [-5.45, -3.1, 18.7], [-6.58, -0.47, 31.27], [-2.0, 0.41, 29.8], [-4.05, -1.36, 29.81], [-4.56, 1.3, 29.8], [-6.57, -0.48, 28.06], [-3.54, 0.11, 27.66], [-4.55, -2.81, 27.02], [-5.06, -0.18, 25.38], [-7.08, -1.93, 25.39], [-2.53, -1.06, 25.38], [-4.62, -2.86, 23.73], [-6.53, -0.43, 23.19], [-3.57, 0.14, 22.64], [-8.15, -0.9, 21.16], [-6.03, 0.89, 20.85], [-5.61, -1.79, 21.08], [-3.52, -0.29, 19.42], [-9.26, -0.65, 18.77], [-2.54, 3.03, 31.27], [-6.04, -3.09, 29.8], [-8.09, -4.86, 29.81], [-8.6, -2.2, 29.8], [-2.53, 3.02, 28.06], [-7.58, -3.39, 27.66], [-0.51, 0.69, 27.02], [-1.02, 3.32, 25.38], [-3.04, 1.57, 25.39], [-6.57, -4.56, 25.38], [-0.54, 0.74, 23.66], [-2.5, 3.0, 23.07], [-7.65, -3.48, 22.25], [-4.17, 2.7, 21.03], [-2.16, 4.47, 20.67], [-1.66, 1.72, 20.32], [-8.22, -3.41, 18.79], [-5.73, 3.34, 18.53], [-7.59, 4.78, 31.27], [-3.01, 5.65, 29.8], [-5.06, 3.89, 29.81], [-5.57, 6.55, 29.8], [-7.58, 4.77, 28.06], [-4.55, 5.36, 27.66], [-5.56, 2.44, 27.02], [-6.07, 5.07, 25.38], [-8.09, 3.32, 25.39], [-3.54, 4.19, 25.38], [-5.57, 2.5, 23.75], [-7.68, 4.77, 23.17], [-4.54, 5.34, 22.48], [-7.13, -5.98, 20.84], [-5.05, -4.36, 20.91], [-6.58, 3.62, 21.08], [-4.46, 5.93, 19.08], [-0.09, 0.14, 18.44]], "relaxed_positions_A": [[-6.06, -1.17, 7.13], [-4.04, -2.33, 7.64], [-6.06, -3.5, 8.48], [-6.06, -1.17, 9.39], [-4.04, -2.33, 10.18], [-6.06, -3.5, 10.97], [-6.06, -1.17, 11.82], [-4.05, -2.33, 12.58], [-6.04, -3.49, 13.51], [-6.09, -1.16, 14.32], [-4.02, -2.29, 14.94], [-6.05, -3.47, 16.09], [-5.99, -1.11, 16.78], [-3.89, -2.33, 17.24], [-8.08, 2.33, 7.13], [-6.06, 1.17, 7.64], [-8.08, -0.0, 8.48], [-8.08, 2.33, 9.39], [-6.06, 1.16, 10.18], [-8.08, -0.0, 10.97], [-8.08, 2.33, 11.82], [-6.08, 1.17, 12.66], [-8.09, 0.01, 13.61], [-8.07, 2.34, 14.35], [-6.12, 1.14, 15.17], [-8.14, -0.03, 16.31], [-8.07, 2.45, 16.84], [-5.95, 1.2, 17.57], [-4.04, 2.33, 7.13], [-2.02, 1.17, 7.64], [-4.04, -0.0, 8.48], [-4.04, 2.33, 9.39], [-2.02, 1.16, 10.18], [-4.04, -0.0, 10.97], [-4.04, 2.33, 11.82], [-2.02, 1.17, 12.6], [-4.05, 0.0, 13.44], [-4.06, 2.33, 14.28], [-2.03, 1.17, 15.02], [-4.03, 0.04, 15.93], [-3.96, 2.34, 16.69], [-1.92, 1.24, 17.4], [-6.06, 5.83, 7.13], [-4.04, 4.67, 7.64], [-6.06, 3.5, 8.48], [-6.06, 5.83, 9.39], [-4.04, 4.66, 10.18], [-6.06, 3.5, 10.97], [-6.06, 5.83, 11.82], [-4.04, 4.65, 12.66], [-6.06, 3.5, 13.53], [-6.05, 5.83, 14.3], [-4.04, 4.64, 15.17], [-6.04, 3.51, 16.04], [-6.12, 5.79, 16.73], [-3.25, 2.99, 18.89], [-8.08, -4.67, 7.13], [-8.08, 4.67, 7.64], [-10.1, 3.5, 8.48], [-8.08, -4.67, 9.39], [-8.08, 4.66, 10.18], [-0.0, -0.0, 10.97], [-8.08, -4.67, 11.82], [-8.06, 4.67, 12.65], [-10.08, 3.52, 13.47], [-8.06, -4.63, 14.23], [-8.06, 4.69, 15.12], [-10.05, 3.46, 15.94], [-7.99, -4.78, 16.53], [-7.87, 4.76, 18.26], [-2.02, 5.83, 7.13], [-8.08, -2.33, 7.64], [-2.02, 3.5, 8.48], [-2.02, 5.83, 9.39], [-8.08, -2.33, 10.18], [-2.02, 3.5, 10.97], [-2.02, 5.83, 11.82], [-8.07, -2.31, 12.68], [-2.02, 3.48, 13.47], [-2.02, 5.81, 14.27], [-8.06, -2.32, 15.23], [-1.96, 3.51, 15.97], [-2.14, 5.79, 16.62], [-6.72, -0.85, 19.07], [-2.02, -1.17, 7.13], [-2.02, 8.16, 7.64], [-4.04, 7.0, 8.48], [-2.02, -1.17, 9.39], [-2.02, 8.16, 10.18], [-4.04, 7.0, 10.97], [-2.02, -1.17, 11.82], [-2.0, 8.17, 12.64], [-4.04, 6.99, 13.43], [-1.99, -1.16, 14.23], [-2.01, 8.15, 15.1], [-4.06, 6.96, 15.87], [-2.02, -1.12, 16.63], [-2.26, 8.18, 17.55], [-3.55, 8.26, 31.3], [-7.05, 2.13, 29.83], [-9.1, 0.37, 29.84], [-9.61, 3.03, 29.84], [-3.54, 8.25, 28.09], [-8.59, 1.84, 27.69], [-1.52, 5.92, 27.06], [-2.02, 8.55, 25.42], [-4.05, 6.8, 25.42], [-7.58, 0.67, 25.42], [-1.53, 5.85, 23.8], [-3.53, 8.27, 23.24], [-8.62, 1.8, 22.82], [-3.06, -2.58, 21.12], [-1.0, -0.82, 21.0], [-2.52, 7.08, 21.04], [-8.37, 1.86, 19.73], [-5.44, -3.15, 18.72], [-6.58, -0.49, 31.3], [-2.0, 0.39, 29.83], [-4.05, -1.38, 29.84], [-4.56, 1.28, 29.84], [-6.57, -0.5, 28.09], [-3.54, 0.09, 27.69], [-4.55, -2.83, 27.06], [-5.06, -0.2, 25.42], [-7.08, -1.95, 25.42], [-2.53, -1.08, 25.42], [-4.58, -2.87, 23.78], [-6.51, -0.44, 23.21], [-3.53, 0.12, 22.68], [-8.14, -0.92, 21.17], [-6.05, 0.86, 20.82], [-5.6, -1.8, 21.08], [-3.54, -0.28, 19.46], [-9.31, -0.71, 18.81], [-2.54, 3.01, 31.3], [-6.04, -3.11, 29.83], [-8.09, -4.88, 29.84], [-8.6, -2.22, 29.84], [-2.53, 3.0, 28.09], [-7.58, -3.41, 27.69], [-0.51, 0.67, 27.06], [-1.01, 3.3, 25.42], [-3.04, 1.55, 25.42], [-6.57, -4.58, 25.42], [-0.52, 0.71, 23.7], [-2.49, 2.98, 23.09], [-7.65, -3.47, 22.4], [-4.19, 2.69, 21.05], [-2.16, 4.45, 20.73], [-1.65, 1.72, 20.47], [-8.17, -3.48, 18.89], [-5.72, 3.34, 18.56], [-7.59, 4.76, 31.3], [-3.01, 5.63, 29.83], [-5.06, 3.86, 29.84], [-5.57, 6.53, 29.84], [-7.58, 4.75, 28.09], [-4.55, 5.34, 27.69], [-5.56, 2.42, 27.06], [-6.07, 5.05, 25.42], [-8.09, 3.3, 25.42], [-3.54, 4.17, 25.42], [-5.56, 2.47, 23.8], [-7.68, 4.77, 23.21], [-4.52, 5.31, 22.53], [-7.11, -5.97, 20.87], [-5.02, -4.38, 20.96], [-6.62, 3.59, 21.11], [-4.47, 5.89, 19.09], [-0.12, 0.14, 18.49]], "largest_force_eV_per_A": 0.037}, "notes_on_the_results": {"warnings": ["The joined cell has rearranged, moving an atom of Al in NiAl by 2.5 Å, and another search could end elsewhere.", "The crystals have begun to react or mix, and the values include that. These atoms have lost at least half of their shortest bonds to their own crystal, and are bonded to the other: 2 Al of NiAl (from Ni to Rh)."]}, "run_times": ["structure search with the learned potential PET-MAD and D3 (170 atoms): 404 s on 16 vCPUs (AMD EPYC).", "r²SCAN+rVV10 relaxation of a slab in our DFT code, 5 runs (72 to 170 atoms): 582 to 5,280 s each on 16 vCPUs (Intel Xeon).", "r²SCAN+rVV10 single point of a slab in our DFT code, 2 runs (170 atoms): 1,622 to 1,838 s each on 60 vCPUs (Intel Xeon).", "r²SCAN+rVV10 relaxation of a slab in our DFT code, 4 runs (98 to 170 atoms): 80 to 2,717 s each on 16 vCPUs (Intel Xeon).", "r²SCAN+rVV10 single point of a slab in our DFT code, 2 runs (98 atoms): 118 to 132 s each on 16 vCPUs (AMD EPYC, Intel Xeon).", "r²SCAN+rVV10 single point of a slab in our DFT code, 2 runs (72 atoms): 655 to 719 s each on 16 vCPUs (Intel Xeon).", "r²SCAN+rVV10 single point of a slab in our DFT code (170 atoms): 476 s on 60 vCPUs (Intel Xeon)."]}